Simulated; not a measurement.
{"fragment": "cyclo[CCHCHCHCH]", "formula": "C5H4", "face": "NiAl(110)", "about": "Part of a network of reactions for the thermal atomic layer deposition of NiAl on itself. The slab was cut from the crystal at rev-vdW-DF2's lattice (a = 2.881 Å), and is 6.2 Å thick, with its lowest 50% of atoms held and Al and Ni outermost. In rev-vdW-DF2 it had the lowest surface energy of 8 endings of 5 low-index faces that aren't polar, each in its smallest cell, at chemical potentials midway between those of the film's equilibria with its two neighbouring solids. In rev-vdW-DF2's tests of this slab with Cl, CO and an adatom, a finer k-mesh than the energies' moved an energy of adsorption by up to 0.02 eV (1.2%), a wider cell (where the site was the same) by 0.01 eV (1.1%), and more held layers by 0.04 eV (2.9%), where the percentages are of those energies' mean size.", "method": "Plane-wave PAW DFT. rev-vdW-DF2 made the structures and vibrations, from starts that learned potentials proposed, and r²SCAN+rVV10, optB88-vdW and RPBE are single points on those structures. optB88-vdW is close kin to rev-vdW-DF2, so their agreement shows little, and RPBE has no dispersion, so it binds large fragments too weakly. A star marks what is adsorbed. Each fragment is alone in its cell on a clean face, where a film that grows is crowded and rough. Energies are electronic, with no zero-point energy unless they say so. The slab is Al32Ni32, with its lowest 32 atoms held, in a cell of 0.94 nm² by 22.5 Å, with a dipole correction. Its k-mesh is 2×2 shifted for structures and 3×3 for energies, which are extrapolated from a Gaussian smearing of 0.2 eV. Each energy had a search for lower electronic states. rev-vdW-DF2's also tested for a magnet, and the other methods have spin only where it found one. Free molecules and solids were relaxed in rev-vdW-DF2 too, in cells and meshes of their own, and each method has one cutoff for them and the slab. Atoms count as bonded within 1.22 times the sum of their covalent radii plus 0.1 Å, and hollows of different stacking aren't told apart. Wavenumbers are with the slab held still, so by the reduced mass the stretch of a bond to one of its atoms is too low, by up to about half where that atom is much the lighter.", "search": "The learned potential PET-MAD relaxed 64 starts, which were made by docking it at random sites. It then tried 32 changes to the lowest. Another learned potential relaxed 96 more starts. DFT relaxed 4 of the proposed structures.", "known_errors": ["Against 9 binding energies of H, O and small molecules on Ru, Rh and Ir, derived from measurements, the mean absolute error was 0.33 eV (29% of the mean size) in rev-vdW-DF2, 0.49 (43%) in r²SCAN+rVV10, 0.33 (29%) in optB88-vdW and 0.29 (25%) in RPBE. In rev-vdW-DF2, all of them were too strong. RPBE's error is mostly that of NH₃ and two alkanes, which it binds too weakly or not at all. In rev-vdW-DF2, 7 differences between them of over 0.2 eV (0.61 on average) were 25% off, and 100% had the right sign. So rev-vdW-DF2 missed our pass mark (0.2 eV and 25%, with differences under 50% off and 85% right in sign). Trends between faces are barely tested. No measured case had a halogen, a precursor or a large ligand, or was on Mo or a compound.", "A random 75 early fragments were searched again, about three times as hard and from another seed. In rev-vdW-DF2 that found a state over 0.1 eV lower (3% of a mean formation energy) in 6 of them, by at most 0.8 eV. The larger ones among them had had about 50 to 65 starts on PET-MAD, where later ones have 112."], "formation_energy_eV": {"reaction": "5 CH4(g) → cyclo[CCHCHCHCH]* + 8 H2(g)", "rev-vdW-DF2": 6.0, "r²SCAN+rVV10": 6.66, "optB88-vdW": 6.01, "RPBE": 7.61, "range": "1.61 eV, 25% of their mean size (0.66 eV without RPBE)", "signs": "agree"}, "in_rev-vdW-DF2": {"bonded": "C to 1 Al; C to 1 Ni (×2)", "bonds_to_the_slab_Å": {"C1–Al(s)": [1.99], "C2–Ni(s)": [2.09], "C8–Ni(s)": [2.1]}, "own_bonds_Å": {"C1–C2": 1.46, "C2–H3": 1.09, "C2–C4": 1.45, "C4–H5": 1.09, "C4–C6": 1.39, "C6–H7": 1.09, "C1–C8": 1.46, "C6–C8": 1.45, "C8–H9": 1.09}, "bader_charge_e": -1.17, "bader_charges_e": {"C1": -0.71, "C2": -0.16, "H3": 0.05, "C4": -0.16, "H5": 0.05, "C6": -0.16, "H7": 0.05, "C8": -0.16, "H9": 0.05}, "work_function_eV": {"clean": 4.89, "with_it": 4.45}, "d_band_centre_of_the_bonded_atoms_when_clean_eV": -1.53, "largest_move_of_a_slab_atom_Å": 0.27, "poses_and_their_eV_above_it_on_the_structures_mesh": [["C to 1 Al; C to 1 Ni (×2)", 0.0], ["C to 2 Al and 1 Ni; C to 1 Ni; C to 1 Al", 0.19], ["C to 2 Al and 1 Ni; C to 1 Al (×2)", 0.21], ["C to 1 Al and 1 Ni; C to 1 Al; C to 1 Ni", 0.31]], "structure_Å": "C1 0.00 0.00 1.58; C2 1.33 0.48 1.94; H3 1.53 1.52 2.23; C4 2.09 -0.63 2.49; H5 3.10 -0.56 2.89; C6 1.29 -1.76 2.49; H7 1.56 -2.74 2.89; C8 -0.01 -1.41 1.94; H9 -0.92 -1.95 2.23; Al(s) -1.19 0.84 0.22; Ni(s) 1.52 0.74 -0.13; Ni(s) -0.20 -1.68 -0.13"}, "run_times": ["a search for a fragment's poses with the learned potential PET-MAD (73 atoms): 171 s on 16 vCPUs (AMD EPYC).", "relaxations with a learned potential, and not DFT (73 atoms): 17 s on one shared H100.", "rev-vdW-DF2 relaxation of a slab, 5 runs (64 to 73 atoms): 23 to 65 s each on 16 vCPUs (AMD EPYC).", "rev-vdW-DF2 single point on a slab, with a search for lower electronic states, 3 runs (64 to 73 atoms): 11 to 154 s each on 16 vCPUs (AMD EPYC).", "r²SCAN+rVV10 single point on a slab, with a search for lower electronic states, 2 runs (64 to 73 atoms): 71 to 72 s each on 16 vCPUs (AMD EPYC).", "optB88-vdW single point on a slab, with a search for lower electronic states, 2 runs (64 to 73 atoms): 18 to 27 s each on 16 vCPUs (AMD EPYC).", "RPBE single point on a slab, with a search for lower electronic states, 2 runs (64 to 73 atoms): 17 to 23 s each on 16 vCPUs (AMD EPYC).", "rev-vdW-DF2 force constants of an adsorbate by finite differences in the DFT code, 2 runs (73 atoms): 154 to 246 s each on 16 vCPUs (AMD EPYC)."]}